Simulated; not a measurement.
{"formula": "CsIn7S9", "space_group": "Pmmn", "property": "electric field gradients and quadrupole couplings", "method": {"name": "r²SCAN+rVV10", "program": "dft", "known_error": "In our tests on 74 crystals, 83 quadrupole couplings of various elements lay typically 10% from the measured ones, and within 25% four times in five, though small ones can be far off."}, "notes": ["The gradients are for atoms at rest. Vzz is the tensor's principal value of largest size. A coupling is the size of eQVzz/h, for the isotope's tabulated quadrupole moment Q (Stone, IAEA, INDC(NDS)-0833, 2021). A site's number counts its element's sites in the structure's order.", "Spin–orbit coupling is left out, which can move the gradients at and beside In. In our tests it moved some heavy elements' by next to nothing, and Bi's in Bi₂Se₃ by over half.", "The remaining notes are on the crystal's structure and ground state.", "The gap in r²SCAN+rVV10 is typically 20 to 30% too narrow, by our tests."], "structure": {"origin_choice": 2, "cell": {"a": 3.924, "b": 24.737, "c": 9.008}, "sites": [["Cs", "2a", 0.25, 0.25, 0.121], ["In", "2b", 0.25, 0.75, 0.3461], ["In", "4e", 0.25, 0.0994, 0.4441], ["In", "4e", 0.25, 0.1185, 0.7453], ["In", "4e", 0.25, 0.5364, 0.8409], ["S", "2a", 0.25, 0.25, 0.4958], ["S", "4e", 0.25, 0.0061, 0.3301], ["S", "4e", 0.25, 0.0593, 0.9696], ["S", "4e", 0.25, 0.6324, 0.7115], ["S", "4e", 0.25, 0.6758, 0.1592]], "relaxed_in": "r²SCAN+rVV10", "starting_structure": "a calculated one from the Materials Cloud three-dimensional crystals database, as copied in the data set Massive Atomic Diversity"}, "values": {"sites": {"Cs": {"Vzz_1e21_V_per_m2": 9.21, "asymmetry": 0.43, "isotope": "133Cs", "quadrupole_coupling_size_MHz": 0.764, "highest_NQR_line_MHz": 0.161}, "In1": {"Vzz_1e21_V_per_m2": 5.85, "asymmetry": 0.42, "Vzz_axis": "along b", "isotope": "115In", "quadrupole_coupling_size_MHz": 109, "highest_NQR_line_MHz": 17.9}, "In2": {"Vzz_1e21_V_per_m2": -13.6, "asymmetry": 0.15, "Vzz_axis": "towards a neighbouring In", "isotope": "115In", "quadrupole_coupling_size_MHz": 253, "highest_NQR_line_MHz": 42.1}, "In3": {"Vzz_1e21_V_per_m2": -18.1, "asymmetry": 0.07, "Vzz_axis": "towards a neighbouring In", "isotope": "115In", "quadrupole_coupling_size_MHz": 337, "highest_NQR_line_MHz": 56.2}, "In4": {"Vzz_1e21_V_per_m2": 2.74, "asymmetry": 0.75, "Vzz_axis": "at 50° to its shortest bond (to S)", "isotope": "115In", "quadrupole_coupling_size_MHz": 51.1, "highest_NQR_line_MHz": 8.1}, "S1": {"Vzz_1e21_V_per_m2": -10.4, "asymmetry": 0.7, "isotope": "33S", "quadrupole_coupling_size_MHz": 17.4, "highest_NQR_line_MHz": 9.4}, "S2": {"Vzz_1e21_V_per_m2": -3.44, "asymmetry": 0.26, "isotope": "33S", "quadrupole_coupling_size_MHz": 5.78, "highest_NQR_line_MHz": 2.92}, "S3": {"Vzz_1e21_V_per_m2": 5.13, "asymmetry": 0.34, "isotope": "33S", "quadrupole_coupling_size_MHz": 8.61, "highest_NQR_line_MHz": 4.39}, "S4": {"Vzz_1e21_V_per_m2": -3.79, "asymmetry": 0.28, "isotope": "33S", "quadrupole_coupling_size_MHz": 6.36, "highest_NQR_line_MHz": 3.22}, "S5": {"Vzz_1e21_V_per_m2": -3.43, "asymmetry": 0.24, "isotope": "33S", "quadrupole_coupling_size_MHz": 5.76, "highest_NQR_line_MHz": 2.91}}}, "ground_state": {"method": "r²SCAN+rVV10", "program": "dft", "energy_above_hull_meV_per_atom": 0, "magnetic_order": "none"}, "notes_on_the_results": {"notes": ["By Löwdin's projections, In1's p orbital along the axis of Vzz holds 0.50 electrons, and the two across it 0.53 each on average; In2's p orbital along the axis of Vzz holds 0.67 electrons, and the two across it 0.46 each on average; In3's p orbital along the axis of Vzz holds 0.69 electrons, and the two across it 0.44 each on average. These counts move charge from anions to cations, so they compare only between sites with like neighbours, and to about 0.03 electron. In our tests such counts followed large changes of a gradient, but not always those of about 10%."]}, "run_times": {"this_property": ["r²SCAN+rVV10 single point with electric field gradients (34 atoms, 42 k-points): 25 s on 16 vCPUs (AMD EPYC).", "r²SCAN+rVV10 single point (34 atoms, 42 k-points): 39 s on 16 vCPUs (AMD EPYC).", "Together these used 17 vCPU-minutes."]}}